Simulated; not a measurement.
{"title": "NF₃ breaking the Si–N back bond of (*N)₃SiF, on amorphous Si₃N₄ with 4.3 F and 4.3 NH per nm², at site 1", "sort": "cleavage of a back bond", "process": "chemical etching, by neutral molecules or atoms in a vacuum, with no ions, light or solvent", "equation": "(*N)₃SiF + NF₃(g) → (*N)₂SiF₂ + *N(NF₂)", "notation": "A star marks an atom that is bound to the rest of the solid, a dot a dangling bond, and (g) one molecule or atom in the gas.", "surface": "amorphous Si₃N₄ with 4.3 F and 4.3 NH per nm². The values are those of this slab's site 1 alone, and a glass's other sites can differ widely, even with the same formula.", "molecules": ["NF₃, nitrogen trifluoride"], "series": [{"series": "A molecule breaks one of a surface atom's bonds (the proton's relay: none; the surface: amorphous Si₃N₄ with 4.3 F and 4.3 NH per nm²; the site: 1; the bond: to *N (a back bond); the atom's end groups: F; the atom's bonds to the solid: 3)", "what_changes": "the etchant", "here": "NF₃"}, {"series": "A molecule breaks one of a surface atom's bonds (the etchant: NF₃; the proton's relay: none; the atom's end groups: F; the atom's bonds to the solid: 3; the kind of bond: one to the solid)", "what_changes": "the surface and its site, and where an atom has unlike bonds the one that breaks", "here": "amorphous Si₃N₄ with 4.3 F and 4.3 NH per nm²; site 1; (*N)₃SiF; bond to *N (a back bond)"}, {"series": "A molecule breaks one of a surface atom's bonds (the etchant: NF₃; the proton's relay: none; the surface: amorphous Si₃N₄ with 4.3 F and 4.3 NH per nm²; the site: 1; the atom's end groups at first: F; the kind of bond: one to the solid; the earlier steps' gas: HF)", "what_changes": "the number of earlier steps on that atom", "here": "0, (*N)₃SiF, bond to *N (a back bond)"}], "method": {"slab": "The slab was cut from a glass that learned NEP potentials quenched from the melt, and that r²SCAN+rVV10 relaxed to zero stress. Its lower part is held, and the cut bonds there are capped with H. The learned PET-MAD-S 1.6 annealed both the glass and the slab's top, and r²SCAN+rVV10 then chose among several forms. For this record DFT relaxed all but the 39 held atoms of the slab's 95 (Si₃₁N₄₁H₁₈F₅), in a periodic cell of 10.73 by 10.87 Å at 87° (1.16 nm²) that is 25 Å high. The cell's sides and the held atoms' places were set beforehand, with our DFT code, another plane-wave PAW code.", "dft": "Plane-wave PAW DFT in VASP 6.6.1, with a cutoff of 500 eV, the Γ point alone, Gaussian smearing of 0.01 eV and a dipole correction. Each gas is one molecule in a box, at the same cutoff. The PAW datasets are VASP's F_GW_new, H_GW, N_GW_new and Si, whose projectors are applied in real space on slabs. Structures were converged on r²SCAN+rVV10's own forces, to 0.03 eV/Å unless a doubt says otherwise, by our optimiser, in which a learned potential only chooses the next point. Each energy is then a single point from a fresh start, with its total moment held at a whole number. Where a closed shell on a slab had orbitals that polarise easily, or a narrow gap, a start with opposed moments was tried too, and a triplet if that won, if the gap was narrow or, in r²SCAN+rVV10, if one atom had filled and empty levels close together. A molecule with a small gap was tried at other total moments. Other methods began from r²SCAN+rVV10's moments, and on a slab kept an open shell's total. The lowest state is given, and that search can miss a lower one. The values in HSE06-D3(BJ), rev-vdW-DF2 and RPBE are such single points on r²SCAN+rVV10's structures, and not those methods' own minima or saddles. RPBE has no dispersion term, so can put a state that dispersion binds, as it does a large adsorbed molecule, far too high. Short launches in RPBE start each run, seed its spins, and print the charges of r²SCAN+rVV10's orbitals, which they then hold still. Their energies and forces, of which VASP can warn, aren't used. HSE06's exact exchange is on VASP's coarser grid (PRECFOCK = Fast), which by an estimate puts about 1% of such cases off by 0.02 to 0.05 eV, or over 10% of a small value.", "search": "Paths were searched with the potential PET-MAD (PET-MAD-S 1.6, learned from r²SCAN without spin), with D3(BJ) added. From 3 choices of reacting atoms it relaxed 112 poses with the bonds half made, tried to climb from 17 of them to saddles, and drove the bonds from 26 other starts, and found 6 paths, repeats included. 3 of the lowest paths were then tried in DFT. A path, or another reaction altogether, may exist. Beside those counts, a second search from 40 new starts, with another learned potential, offered DFT no further path. Paths that begin after some other reaction were refused. That was so for 19 of the first search's tries, so another reaction may come first. Products with no other broken bond were also sought from every side of the bond. In a further try DFT led the etchant to the bond along 2 open lines, which PET-MAD had helped to choose. On a line, one of the etchant's atoms was held near points 0.2 Å apart while the rest relaxed roughly, and was then let go. Saddles were sought freely from the humps of any line that ended as asked. Of 2 starts, none gave the step's new bonds with no other change, and none took the etchant to another atom or bond.", "zero_point_terms": "They are harmonic, from the vibrations of 11 atoms at and around the reacting bonds, with all the others held. DFT's are from central differences of 0.03 Å, which soften the turning of an X–H, so that a free H₂'s or HF's reads up to about 200i cm⁻¹. "}, "known_errors": ["Where 17 saddles from the same search were set against experiments, mostly for small molecules on silicon and metals, r²SCAN+rVV10's energy from the gas was off by 0.38 eV on average (70% of their mean size), and too low in 16. Against seven measured activation energies of eliminations from silanes, halodisilanes and germanes in the gas, r²SCAN+rVV10 with zero-point terms was off by 0.18 eV on average (8%), and missed our mark on the changes between like reactions (0.28 eV off, or about 100% of their mean size). On those molecules ωB97M-V (7%) and CCSD(T) (5%) met our marks. The highest step of one atom's removal didn't predict the measured activation energies of eight whole etches of Si and SiO₂, and missed our mark. Three of those, all by halogens or their atoms, had a stage for which no path to a stable product was found, and the other five were off by 0.8 eV on average (about 80%). These checks, and any counts of repeated searches, are from calculations in our DFT code, another code. The quickest 26 of 28 steps that were searched afresh in both codes had the same sort of outcome, though in one a search found only a part of the path. Their r²SCAN+rVV10 barriers and other energies differed by a mean 0.018 eV (under 2%), and by at most 0.05 eV but for two reaction energies (0.13 and 0.28 eV), whose searches probably found different products. The other 2 weren't compared.", "In a random 44 steps with a whole barrier, a harder search from another seed moved that by a mean 0.04 eV (3%), and lowered no highest saddle by over 0.05 eV, but in two it found only a barrier 0.3 or 0.5 eV (5 or 48%) higher. Of eight with a partial or stray path, it lowered one by 1.05 eV (75% of those barriers' mean). Of 11 with no barrier, it gave a saddle in one. ", "Energies are electronic ones, extrapolated to no smearing, with no zero-point, thermal or entropy terms and no spin–orbit coupling. They hold for this slab and coverage, and the slab's size wasn't varied for this case."], "doubts": ["In this step both of the molecule's halves form new bonds. A step in which one atom is taken and the rest escapes as a radical wasn't searched, and may be easier.", "This is one patch of 1.2 nm² of one glass, whose sites differ from each other and from other patches'. Its top has tetrahedra that share an edge, which may be unusually reactive."], "reacting_bonds": {"mechanism_searched": "The reacting Si atom gains F, and the N atom from which it parts gains NF₂.", "where_the_product's_search_began": "directly", "bonds_to_form": ["Si71–F97", "N70–N96"], "bonds_to_break": ["F97–N96", "Si71–N70"]}, "outcome": "No path for this step was found, so the barrier is unknown. The search ended thus: “The search hadn't ended after 421 DFT calculations.” The product is the lowest that a separate search with the potential found, relaxed by DFT.", "values": [{"quantity": "barrier", "definition": "No path was found.", "eV": null}, {"quantity": "adsorption energy", "definition": "The energy of the adsorbed complex less that of the reactants apart. It's negative where the gas binds, before it reacts. Only places near the reacting sites were searched.", "eV": {"r²SCAN+rVV10": -0.27, "HSE06-D3(BJ)": -0.18, "rev-vdW-DF2": -0.21, "RPBE": 0.14}, "agreement": "The slab's 3 methods with dispersion agree on the sign, and span 0.09 eV, or 33% of r²SCAN+rVV10's value. RPBE, without dispersion, has the opposite sign to r²SCAN+rVV10.", "zero_point_term_to_add_eV": {"r²SCAN+rVV10": 0.02}}, {"quantity": "reaction energy", "definition": "The energy of the surface after the step less that of the reactants apart. It's negative where the step releases energy.", "eV": {"r²SCAN+rVV10": -1.9, "HSE06-D3(BJ)": -1.55, "rev-vdW-DF2": -1.66, "RPBE": -0.72}, "agreement": "The slab's 3 methods with dispersion agree on the sign, and span 0.35 eV, or 18% of r²SCAN+rVV10's value. RPBE, without dispersion, has the same sign as r²SCAN+rVV10.", "zero_point_term_to_add_eV": {"r²SCAN+rVV10": 0.05}}], "states": {"about": "All of these are r²SCAN+rVV10's, unless a key names another method. An atom's number is its place in the cell, and a bonded neighbour is any atom within about 1.3 times the sum of the covalent radii, which at a saddle can be a mere contact. Energies count from the surface before the step, with any arriving gas far away. A slab's gap and edges are those of the whole thin slab at its k-points, surface states and underside included, so they aren't the material's own. Where a molecule has no bound empty level, its LUMO is a state of its box. The dipole is the whole cell's, and is positive where its positive end is on top. Bader's charges are from VASP's smooth valence density, in basins that critic2 found, and in tests lay up to 0.23 e from those of our DFT code (about 6% of Si's, and 10% of H's). ", "in_order": [{"state": "the surface before the step", "is": "a minimum", "lengths_Å": {"Si71–N70": 1.77}, "bonded_neighbours_Å": {"N70": "Si69 1.74, Si71 1.77, Si60 1.79", "Si71": "F95 1.58, N66 1.73, N70 1.77, N58 1.80"}, "bader_charges_e": {"N70": -2.29, "Si71": 3.12}, "gap_eV": {"r²SCAN+rVV10": 4.04, "HSE06-D3(BJ)": 4.97}, "band_edges_from_the_vacuum_eV": {"r²SCAN+rVV10": {"highest_filled": -6.24, "lowest_empty": -2.2}, "HSE06-D3(BJ)": {"highest_filled": -6.93, "lowest_empty": -1.96}}, "dipole_e_Å": -0.63}, {"state": "the arriving gas", "is": "a molecule of NF₃", "lengths_Å": {"F97–N96": 1.38}, "bonded_neighbours_Å": {"N96": "F99 1.38, F98 1.38, F97 1.38", "F97": "N96 1.38"}, "bader_charges_e": {"N96": 0.9, "F97": -0.3}, "homo_lumo_gap_eV": {"r²SCAN+rVV10": 8.01, "HSE06-D3(BJ)": 9.67}}, {"state": "the adsorbed complex", "is": "a minimum off the path, the lowest that was found with the gas whole, which may lie at another site", "energy_eV": -0.27, "lengths_Å": {"F97–N96": 1.37, "F99–H87": 2.26, "N96–F95": 2.89}, "bonded_neighbours_Å": {"H87": "N68 1.01", "F95": "Si71 1.58", "N96": "F97 1.37, F98 1.38, F99 1.41", "F97": "N96 1.37", "F99": "N96 1.41"}, "bader_charges_e": {"H87": 0.5, "F95": -0.84, "N96": 0.91, "F97": -0.3, "F99": -0.33, "sum over the atoms from the gas": -0.01}, "gap_eV": {"r²SCAN+rVV10": 4.06, "HSE06-D3(BJ)": 4.98}, "dipole_e_Å": -0.67}, {"state": "the surface after the step", "is": "a minimum", "energy_eV": -1.9, "lengths_Å": {"Si71–F97": 1.57, "N70–N96": 1.31, "F97–N96": 2.52, "Si71–N70": 3.22}, "bonded_neighbours_Å": {"N70": "N96 1.31, Si69 1.76, Si60 1.79", "Si71": "F97 1.57, F95 1.58, N58 1.73, N66 1.74", "N96": "N70 1.31, F98 1.43, F99 1.59", "F97": "Si71 1.57"}, "bader_charges_e": {"N70": -1.31, "Si71": 3.17, "N96": 0.46, "F97": -0.84, "sum over the atoms from the gas": -1.15}, "gap_eV": {"r²SCAN+rVV10": 3.86, "HSE06-D3(BJ)": 5.03}, "band_edges_from_the_vacuum_eV": {"r²SCAN+rVV10": {"highest_filled": -6.97, "lowest_empty": -3.11}, "HSE06-D3(BJ)": {"highest_filled": -7.65, "lowest_empty": -2.62}}, "dipole_e_Å": -1.1}]}, "structures": {"about": "Positions in Å of the reacting groups and the atoms that hold them, with the vacuum along +z. The minima and saddles are r²SCAN+rVV10's. The slab is periodic in its plane, so two bonded atoms may be printed a cell apart.", "the surface before the step": "N58 0.34 12.21 12.25; Si60 4.37 10.71 12.27; N66 2.80 13.56 12.57; Si69 2.13 9.36 12.86; N70 2.93 10.84 13.31; Si71 1.86 12.25 13.21; F95 1.39 12.64 14.67", "the surface after the step": "N58 0.06 12.41 12.24; Si60 4.58 10.60 12.15; N66 2.64 13.55 12.59; Si69 2.21 9.24 12.95; N70 3.45 10.35 13.52; Si71 1.32 12.74 13.39; F95 0.82 13.84 14.42; N96 3.69 10.46 14.80; F97 1.45 11.52 14.35; F98 4.15 11.80 15.00; F99 5.10 9.78 15.08"}, "run_times": ["search for the lowest product with the learned potential PET-MAD and D3(BJ), 2 runs (99 atoms): 371 to 568 s each on 16 vCPUs (AMD EPYC, Intel Xeon).", "search for the step's paths with the learned potential PET-MAD and D3(BJ), 2 runs (99 atoms): 3,317 to 9,474 s each on 16 vCPUs (AMD EPYC).", "starts for a second search with the learned potential PET-MAD and D3(BJ), 2 runs (99 atoms): 253 to 405 s each on 8 vCPUs (AMD EPYC).", "searches for saddles and their ends with a learned potential, and not DFT, 2 runs (99 atoms): 35 to 150 s each on one shared H100.", "single points on a second search's paths with the learned potential PET-MAD and D3(BJ) (99 atoms): 67 s on 4 vCPUs (Intel Xeon).", "single points of a molecule or a capped cluster in HSE06-D3(BJ), ωB97M-V, r²SCAN+rVV10, in a triple-zeta basis, in PySCF, 3 runs (28 to 32 atoms): 243 to 545 s each on 16 vCPUs (Intel Xeon).", "single points of a molecule or a capped cluster in HSE06-D3(BJ), ωB97M-V, r²SCAN+rVV10, in a triple-zeta basis, in PySCF (4 atoms): 16 s on 8 vCPUs (Intel Xeon).", "search for open lines to the bond with the learned potential PET-MAD and D3(BJ) (99 atoms): 895 s on 16 vCPUs (AMD EPYC).", "search for an intact product with the learned potential PET-MAD and D3(BJ) (99 atoms): 583 s on 16 vCPUs (AMD EPYC)."]}